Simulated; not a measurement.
{"formula": "Cs2Ba3Cu2Sb2S10", "space_group": "C2/m", "property": "effective masses", "method": {"name": "r²SCAN+rVV10 without spin–orbit coupling or phonons, as the bare bands' conductivity masses, averaged over each edge's carriers at 300 K", "program": "The DFT code and BoltzTraP2 26.3.1", "known_error": "We have no test on bands as narrow as its holes', whose masses depend strongly on the functional, and whose real carriers often hop as small polarons, while in our tests the electrons' masses of 12 semiconductors were 8% off HSE06's."}, "notes": ["A carrier's mass is the harmonic mean over directions.", "The distance to the next band is the least at one k-point, among the states within 0.1 eV of the edge.", "Coordinates of k are in the reciprocal axes of the conventional cell.", "The remaining notes are on the crystal's structure and ground state.", "r²SCAN+rVV10 puts Cu's and Ag's filled d levels too high, so such a compound's gap is typically 0.6 to 1.1 eV too narrow, and can close."], "structure": {"cell": {"a": 16.109, "b": 7.41, "c": 9.362, "beta": 116.67}, "sites": [["Cs", "4i", 0.2888, 0, 0.0665], ["Ba", "2a", 0, 0, 0], ["Ba", "4i", 0.1655, 0, 0.5117], ["Cu", "4h", 0, 0.2923, 0.5], ["Sb", "4i", 0.4336, 0, 0.7772], ["S", "4i", 0.3844, 0, 0.4906], ["S", "8j", 0.063, 0.1448, 0.7359], ["S", "8j", 0.1677, 0.2554, 0.2267]], "relaxed_in": "r²SCAN+rVV10", "starting_structure": "a calculated one from the Open Quantum Materials Database"}, "values": {"electron_mass_mₑ": 1.7, "electron_masses_by_direction_mₑ": {"along b": 0.91, "at 18° from [101]": 1.9, "at 15° from [10−1]": 5.8}, "electron_density_of_states_mass_mₑ": 4.2, "effective_density_of_conduction_states_at_300_K_per_cm3": 2.2e+20, "conduction_bottom_at": "near k = (0.5, 0.27, 0.17)", "distance_to_the_next_conduction_band_eV": 0.06, "hole_mass_mₑ": 3.5, "hole_masses_by_direction_mₑ": {"along b": 1.7, "at 7° from [10−1]": 5.9, "at 25° from [101]": 11}, "hole_density_of_states_mass_mₑ": 5.5, "effective_density_of_valence_states_at_300_K_per_cm3": 3.3e+20, "valence_top_at": "near k = (1.03, 0.4, −0.47)", "distance_to_the_next_valence_band_eV": 0.16}, "ground_state": {"method": "r²SCAN+rVV10", "program": "dft", "energy_above_hull_meV_per_atom": 0, "magnetic_order": "none"}, "run_times": {"this_property": ["r²SCAN+rVV10 single point with band energies, 6 runs (19 atoms, 3×3×3 k-mesh): from 10 s (bands at 25 k-points) to 50 s (bands at 320 k-points) on 16 vCPUs (AMD EPYC), summing to 3.1 min.", "r²SCAN+rVV10 single point with band energies (19 atoms, 3×3×3 k-mesh, bands at 2 k-points): 15 s on 4 vCPUs (AMD EPYC).", "BoltzTraP2, band interpolation and Boltzmann transport (19 atoms, 7 bands, 557 irreducible k-points): 21 s on 4 vCPUs (AMD EPYC).", "Together these used 51 vCPU-minutes."]}}